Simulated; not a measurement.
{"formula": "BaBi2US6", "space_group": "R-3", "property": "magnetic ground state among collinear orders", "method": {"name": "r²SCAN+rVV10", "program": "dft", "known_error": "On compounds of Ce, Yb and the actinides in our tests, it told rightly whether a magnet has a net moment or is an antiferromagnet in 29 of 41, and gave moments to 30 of 43 that have no magnetic order. Its competing phases and elements may have used any of our builds. Put on one zero, their energies agreed within 0.13 meV per atom in nine of ten, but about one magnetic run in fifty ended in another state."}, "notes": ["The moments are spins alone, and a site's is that within a sphere whose radius is about 0.4 of its atom's shortest bond.", "The values with spin–orbit coupling rest on a further run, with no atom moved and the spins started along c. All the others leave it out. A small change in an actinide's spin doesn't show that the coupling matters little.", "A partly filled 5f shell has several states in r²SCAN, and a calculation can end in one that is up to 0.1 eV per atom above the lowest, with another gap and another ranking of the magnetic orders.", "The moments on uranium are the spins alone, without the orbital moment, which opposes the spin and is usually as large or larger. The real moments on uranium, and their order, may be quite different, or they may vanish.", "r²SCAN puts the filled 5f levels of uranium too high and the empty ones too low, so the real gap may be much wider than r²SCAN's.", "With spin–orbit coupling a gap in r²SCAN+rVV10 is usually too narrow, so it needn't be nearer the real one than the gap without."], "caution": "Some of these results are doubtful; see the notes after them.", "structure": {"cell": {"a": 7.489, "c": 19.412}, "sites": [["Ba", "3a", 0, 0, 0], ["Bi", "6c", 0, 0, 0.3184], ["U", "3b", 0, 0, 0.5], ["S", "18f", 0.0007, 0.278, 0.4101]], "relaxed_in": "r²SCAN+rVV10", "starting_structure": "a calculated one from the Alexandria database"}, "values": {"magnetic_order": "ferromagnetic", "kind_of_order_is_decided_in_this_method": false, "net_moment_μB_per_formula_unit": 2.0, "magnetisation_T": 0.074, "site_moments_μB": {"U": 1.89, "S": -0.02}, "with_spin_orbit": {"sizes_of_spin_moments_μB": {"U": 1.75}, "net_spin_moment_μB_per_formula_unit": 1.87}, "without_it_on_the_same_k_points": {"sizes_of_spin_moments_μB": {"U": 1.89}, "net_spin_moment_μB_per_formula_unit": 2.0}, "list_of_orders_from_another_structure_or_filling": [{"order": "parallel spins", "energy_meV_per_magnetic_atom": 0}, {"order": "spins opposed in 2/3 of the U–U pairs at 7.48 Å and 1/3 at 7.75 Å", "energy_meV_per_magnetic_atom": 0.5}, {"order": "spins opposed in 2/3 of the U–U pairs at 7.48 Å and half at 7.75 Å", "energy_meV_per_magnetic_atom": 0.6}, {"order": "spins opposed in 2/3 of the U–U pairs at 7.48 Å and 2/3 at 7.75 Å", "energy_meV_per_magnetic_atom": 19.1}]}, "ground_state": {"method": "r²SCAN+rVV10", "program": "dft", "energy_above_hull_meV_per_atom": 132}, "notes_on_the_results": {"notes": ["Opposed spins lay about as low or lower in the rougher runs, and that order may not have been relaxed in the structure by which parallel spins then gained, so the kind of order isn't decided.", "By their coarse meshes of k-points, the list's energies can be several meV off.", "The runs in the list of orders had another structure, spin state or filling of the orbitals than the ground state, so their energies don't measure the coupling of its spins.", "This is the lowest state found from eight collinear starts. The list's distances and energies, per U, are from rougher runs with fewer k-points, on the structure to which parallel spins first relaxed. With the two compared states relaxed and with the full k-points, the best other state lies 1.4 meV per U higher. The list leaves out further states, from +237 up.", "Parallel spins gain 200 meV per U on leaving the crystal's symmetry, under which the electrons share a degenerate level's orbitals equally. That comes from filling some of those orbitals rather than others, together with the distortion, and mostly from the filling if the atoms hardly move.", "Spin–orbit coupling, which the search of orders leaves out, splits an f shell's levels by itself, so the real crystal may gain nothing by distorting.", "A distortion to a lower symmetry strains the crystal by up to 0.9% and shifts atoms by up to 0.04 Å, which is averaged out in the structure that is given. Before that averaging, U has 6 S (4 at 2.69 and 2 at 2.76 Å)."]}}